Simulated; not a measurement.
{"formula": "K2TlNi3F12", "space_group": "R-3m", "property": "plasma frequency and Fermi velocity", "method": {"name": "r²SCAN+U (U = 2.4 eV on Ni)", "program": "The DFT code and BoltzTraP2 26.3.1", "known_error": "In our tests on 28 metals, its plasma frequencies missed the measured ones by 13% in the median and were mostly too high, most of all in the magnets Fe and FeSn, at 1.7 and 2.6 times the measured."}, "notes": ["BoltzTraP2 interpolated the bands from 4237 irreducible k-points. The sums over the Fermi surface are at 300 K, without spin–orbit coupling. The plasma frequency is Drude's, unscreened. All electrons are taken to have one mean free path λ, which isn't calculated. Correlations that make electrons heavier are left out.", "These figures depend on the U, and this method can leave a real Mott insulator metallic.", "These are the figures of the magnetic order that is given, and can change much with that order.", "The remaining notes are on the crystal's structure and ground state.", "r²SCAN+U can choose the wrong magnetic order, or give one to a crystal that really has none."], "caution": "Some of these results are doubtful; see the notes after them.", "values": {"plasma_frequency_eV": 0.33, "rms_fermi_velocity_1e5_m_per_s": 2.05, "resistivity_times_mean_free_path_1e-16_ohm_m2": 948, "lowest_plasma_frequency_eV": 0.05, "highest_plasma_frequency_eV": 0.41, "resistivity_times_mean_free_path_along_best_axis_1e-16_ohm_m2": 640, "resistivity_times_mean_free_path_along_worst_axis_1e-16_ohm_m2": null, "spin_polarisation_of_current_percent": 100}, "structure": {"cell": {"a": 7.232, "c": 17.813}, "sites": [["K", "6c", 0, 0, 0.383], ["Tl", "3a", 0, 0, 0], ["Ni", "9d", 0.5, 0, 0.5], ["F", "18h", 0.1301, 0.8699, 0.1712], ["F", "18h", 0.1566, 0.8434, 0.9455]], "relaxed_in": "r²SCAN+U (U = 2.4 eV on Ni)", "starting_structure": "a calculated one from the Alexandria database"}, "ground_state": {"method": "r²SCAN+U", "program": "dft", "energy_above_hull_meV_per_atom": 52, "magnetic_order": "ferromagnetic", "kind_of_order_is_decided_in_this_method": false}, "notes_on_the_results": {"notes": ["The plasma frequency is 0.41 eV in the ab plane and 0.05 along c, with a root mean square of 0.33.", "The resistivity times λ is 640 × 10⁻¹⁶ Ω m² in the ab plane and 27000 along c, with a harmonic mean of 948. A product of over 999 isn't given as a value, since it is only rough, and the k-mesh's noise can make it far too low.", "The mean plasma frequency is 0.33 eV for the majority spin and 0.00 eV for the minority spin, which add in squares. In these sums the two spins have 0.01 and 0.00 states per eV and atom. With one relaxation time, the current's spin polarisation is 100%, in favour of the majority spin.", "A plasma frequency under 0.2 eV may be mostly the k-mesh's noise.", "In this method it has few carriers, whose number rests on a slight overlap of the bands, so these figures are only rough.", "The remaining notes are on the crystal's structure and ground state.", "The magnetic order is undecided, since the lowest states are too close to rank with confidence.", "The crystal comes out as a metal with its U, which suits insulators: a U favours moments, and an order of charges or orbitals that would open a gap can be missed."]}, "run_times": {"this_property": ["r²SCAN+U single point with band energies, 22 runs (18 atoms, 400 k-points, spin-polarised): from 26 s (bands at 44 k-points) to 2.7 min (bands at 471 k-points) on 16 vCPUs (Intel Xeon), summing to 35 min.", "BoltzTraP2, band interpolation and Boltzmann transport, 5 runs (18 atoms, 3 bands): from 2 s (44 irreducible k-points) to 11 s (1,469 irreducible k-points) on 4 vCPUs (AMD EPYC), summing to 23 s.", "BoltzTraP2, band interpolation and Boltzmann transport (18 atoms, 3 bands, 4,237 irreducible k-points): 75 s on 32 vCPUs (AMD EPYC).", "Together these used 10 vCPU-hours."]}}